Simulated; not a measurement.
{"formula": "Na3Ba2PaS6", "space_group": "C2/m", "property": "electric field gradients and quadrupole couplings", "method": {"name": "r²SCAN+rVV10", "program": "dft", "known_error": "In our tests on 74 crystals, 83 quadrupole couplings of various elements lay typically 10% from the measured ones, and within 25% four times in five, though small ones can be far off."}, "notes": ["The gradients are for atoms at rest. Vzz is the tensor's principal value of largest size. A coupling is the size of eQVzz/h, for the isotope's tabulated quadrupole moment Q (Stone, IAEA, INDC(NDS)-0833, 2021). A site's number counts its element's sites in the structure's order. The gradients are calculated with harder PAW data than usual, which can change the gradients at elements other than Pa by about a tenth.", "Spin–orbit coupling is left out, which can move the gradients at and beside Pa. In our tests it moved some heavy elements' by next to nothing, and Bi's in Bi₂Se₃ by over half.", "The remaining notes are on the crystal's structure and ground state.", "Few compounds of Pa have been made, so a missing competing phase is likelier than usual.", "The gap in r²SCAN+rVV10 is typically 20 to 30% too narrow, by our tests.", "With spin–orbit coupling a gap in r²SCAN+rVV10 is usually too narrow, so it needn't be nearer the real one than the gap without."], "values": {"sites": {"Na1": {"Vzz_1e21_V_per_m2": 1.3, "asymmetry": 0.39, "isotope": "23Na", "quadrupole_coupling_size_MHz": 3.27, "highest_NQR_line_MHz": 1.68}, "Na2": {"Vzz_1e21_V_per_m2": -0.77, "asymmetry": 0.24, "isotope": "23Na", "quadrupole_coupling_size_MHz": 1.92, "highest_NQR_line_MHz": 0.972}, "Ba": {"Vzz_1e21_V_per_m2": 6.86, "asymmetry": 0.42, "isotope": "137Ba", "quadrupole_coupling_size_MHz": 39.2, "highest_NQR_line_MHz": 20.2}, "Pa": {"Vzz_1e21_V_per_m2": -5.3, "asymmetry": 0.03, "Vzz_axis": "at 16° to its shortest bond (to S)"}, "S1": {"Vzz_1e21_V_per_m2": -0.79, "asymmetry": 0.51, "isotope": "33S", "quadrupole_coupling_size_MHz": 1.33, "highest_NQR_line_MHz": 0.693}, "S2": {"Vzz_1e21_V_per_m2": -0.8, "asymmetry": 0.8, "isotope": "33S", "quadrupole_coupling_size_MHz": 1.35, "highest_NQR_line_MHz": 0.743}}}, "structure": {"cell": {"a": 7.513, "b": 13.114, "c": 6.945, "beta": 111.31}, "sites": [["Na", "2a", 0, 0, 0], ["Na", "4g", 0, 0.3441, 0], ["Ba", "4h", 0, 0.1684, 0.5], ["Pa", "2d", 0, 0.5, 0.5], ["S", "4i", 0.2843, 0, 0.7286], ["S", "8j", 0.225, 0.3556, 0.7441]], "relaxed_in": "r²SCAN+rVV10", "starting_structure": "a calculated one from the Alexandria database"}, "ground_state": {"method": "r²SCAN+rVV10", "program": "dft", "energy_above_hull_meV_per_atom": 25, "magnetic_order": "none"}, "run_times": {"this_property": ["r²SCAN+rVV10 single point with electric field gradients (12 atoms, 135 k-points, 800 eV cutoff): 39 s on 16 vCPUs (Intel Xeon)."]}}